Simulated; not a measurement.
{"film": "RuAl", "face": "RuAl(110)", "precursor": "Ru(acac)3", "co_reactants": ["AlCl3", "H2"], "abbreviations": {"Hacac": "acetylacetone (enol), C5H8O2", "acac": "acetylacetonate, C5H7O2"}, "about": "A calculated cycle of thermal atomic layer deposition (ALD), in growth on one face of the film itself, so it says nothing of nucleation on another material. Its values are calculated, and use a measurement only where they say so. The precursor and the process may never have been tried, and volatility wasn't calculated. * marks an adsorbed species, (g) a gas and (s) a solid. Formulas show which atoms are joined, and no multiple bonds.", "caveat": "In rev-vdW-DF2's tests of this slab with Cl, CO and an adatom, a finer k-mesh than the energies' moved an energy of adsorption by up to 0.007 eV (0.4%), a wider cell (where the site was the same) by 0.01 eV (0.6%), and more held layers by 0.05 eV (2.7%), where the percentages are of those energies' mean size. The clean slab has no moment in rev-vdW-DF2, but r²SCAN+rVV10 has a magnetic state that is 1 meV an atom lower, which isn't used.", "series": ["Thermal ALD on RuAl(110) with AlCl3 and then H2, in which the metal's precursor changes", "Thermal ALD on RuAl(110) from Ru(acac)3, in which the co-reactant changes", "Thermal ALD from Ru(acac)3 and AlCl3 and then H2, in which the film or its face changes"], "conditions": "Ru(acac)3 at 10 Pa for 2 s, then AlCl3 at 100 Pa for 10 s, then H2 at 100 Pa for 10 s, each followed by 5 s in vacuum. Single AlCl3 units are in equilibrium with larger molecules, which are taken to land as such units with no barrier.", "method": {"slab": "The slab was cut from the crystal at rev-vdW-DF2's lattice (a = 2.993 Å), and is 6.3 Å thick, with its lowest 50% of atoms held and Al and Ru outermost. In rev-vdW-DF2 its surface energy is 42% above that of the lowest face that was tried, (100), at chemical potentials midway between those of the film's equilibria with its two neighbouring solids.", "dft": "Plane-wave PAW DFT in our DFT code. Each adsorbed fragment and each step was calculated alone on a slab about 11 to 14 Å wide. Learned potentials proposed poses and paths, and rev-vdW-DF2 gave the structures and the adsorbates' harmonic vibrations. r²SCAN+rVV10, optB88-vdW and RPBE are single points on those. optB88-vdW is close kin to rev-vdW-DF2, so their agreement shows little. RPBE has no dispersion, and can leave a molecule unbound on those structures, which acts as a false barrier to its landing, so its kinetics means little for bulky precursors. r²SCAN+rVV10 would make this slab a magnet, so for states with a moment it ran without spin, and rev-vdW-DF2's change with spin was added. ", "network": "The steps were listed by rule: the loss of each ligand, the scissions of small fragments, chosen transfers of H and of ligands, and the ways to volatile products. A step outside that list may be faster. A metal complex or silane that any of our cycles doses is taken only in the pose in which it lands, even where a step makes it on the face. Some have a form that is lower by 0.2 to about 2 eV, so such a step can be far too slow. A larger ligand breaks down only by the one or two routes that a rough search with the learned potential PET-MAD found easiest, and takes H in one order. That choice matters: for one Ru precursor, adding other cycles' carbon fragments cut the growth 7 to 600 times, and the precursor's own deposition thousands of times. The co-reactant by itself runs on all this cycle's steps, which depend on the precursor's ligands, so its own deposit, and whether growth counts as self-limited, can differ greatly between cycles on one face.", "rates": "Harmonic transition-state theory, on the adsorbates' own modes less a saddle's lowest, with those under 50 cm⁻¹ raised to that, and ideal gases with their full entropy. There's no tunnelling, and equivalent paths count once. Diffusion and a molecule's landing in its adsorbed state are assumed to have no barrier. An atom joins or leaves a solid, with no barrier, as a bare adatom. On a flat face a lone one usually lies well above the solid, so the last ligand may leave more easily at a real step or island. A metal atom can also do so with one of the face's O, as at a kink, and in a further run with one halogen. Either can give etching, which may or may not be real. Where DFT's layers of a compound film's own elements, or of Al or Zn, gather into islands, atoms also pass straight between those and the solids, which can speed etching as well as growth, though a step's values are a lone adatom's. Other atoms first have to leave theirs.", "simulation": "Our own mean-field rate equations, with 15 sites a nm² and nothing fitted to measurements, ran from the clean face for up to 100 cycles. Residues can go on building up for thousands, so even a growth that isn't marked as still changing may later fall, or stop. By-products never return, one with a metal, Si or B but no C or H leaves no faster than its vapour pressure in that functional allows (where it isn't also a reactant, and the calculated solids and 100 Pa of O2 can make it up; RPBE's is often many powers of ten above the others', and can give false etching), and the face keeps its structure. In a cycle, residues stay on top and block the face, and a solid that their chemical potentials favour is only noted. The precursor was also run by itself, on the steps that all its cycles on this face share, and once more with its metal's carbides, nitrides, oxides and phosphides free to grow and one atomic layer of the film within reach. Any carbon of its own can also become graphite, with no barrier, in a third such run, and in no other. In those three its own O, and its N except on a nitride, are crowded as its other fragments are. No other solid has a surface of its own, so the model can miss the growth of an oxide that ends a real window. The cycles ended sooner only where they repeated exactly, or were very slow to integrate. Any others are marked as still changing if their deposit varied by over 5% plus 0.005 atoms a nm² in the last 30, unless they swing. A swing's mean can depend on the time steps. The metal and each calculated compound of the film's two elements can grow, with no barrier to nucleation or to mixing, though a bare metal atom reaches a compound only through its pure solid, and one atomic layer of the earlier film can react in each cycle, or in the whole of a reactant's run by itself. Many windows rest on that depth. Bare foreign adatoms that are under 1e-20 a site name no solid, unless the face also holds islands of them, or bare carbon chains. A gas whose solids weren't calculated is assumed to have another halide's vapour pressure: RuCl3 takes RuI3's. In rev-vdW-DF2 at 300 °C, 37 pairs of one metal's like chlorides, bromides and iodides, of which at least one was under 100 Pa, differed by a mean 0.8 powers of ten (6% of the free energy of vaporisation), and Mo's and Rh's fluorides by up to 4.", "crowding": "A fragment's binding weakens as in DFT's layers of it, or of one with the same two or more atoms other than H, and steeply beyond the densest, which a small cell can make too sharp for a large ligand. Any other, and NH3, is raised by the layer's spreading pressure times its van der Waals footprint, and if it's volatile by at most its binding. Any attraction in DFT's layers is left out, unless single atoms gather into islands. A gas with a calculated vapour pressure counts as volatile above 1e-4 Pa, a sharp switch that can itself start or stop the growth. Only this cycle's own layers lend their curves, so another cycle on this face may crowd the same fragment differently. A molecule that may lie on top of the layer takes almost no room, so one that evaporates slowly can pile up past a layer. A metal complex's saddle is raised as its reactants are, and any other by the mean of its two sides. There are no hydrogen bonds between unlike species, so NH3 and H2O are hindered too much. In 5678 of our rev-vdW-DF2 calculations of a fragment or a saddle in a layer of another, made after this rule was chosen, the mean rise was 0.52 eV, and 0.80 eV by this rule, whose mean error was 0.50 eV (77% of the rises' mean size). 40% of those layers were of O, CO, Cl or F, and 75% on pure metals. A full layer can jam, since a step's products need their whole size in it, which can give a false lack of growth. Growth can be very sensitive to those sizes: making one residue 7% smaller cut one cycle's a hundredfold, and giving fragments that differ only in H their own sizes, in place of one, moved some onsets by over 200 K, in several functionals alike. The model also assumes that H crowds only H, that bare metal atoms crowd only each other, that a co-reactant's own O, N, halogen, Si, B, Al or Zn species crowd only each other (but for O beside a halide or oxide precursor), and that all the rest crowd each other. In DFT's layers those groups do crowd each other. The assumption stands in for a real layer's defects and for reactions on top of it, so the groups' amounts can add up to more than a real face holds. One further run has a single group. Where a layer was calculated in two cells, and its lone fragment binds more strongly in the wider one than in the narrower, that gain is left out, as is any smaller repulsion."}, "checks_against_measurements": ["This model missed our pass mark against published processes (70% of each outcome right, and temperatures within 50 K, better than guessing their median and 75% in order). So did an earlier version, whose cases guided its changes. It ran at its own doses, on flat faces, and is fitted to no case, but wasn't built blind to any. Growth counted, self-limited or not, at any temperature that the paper tried, unless one foreign solid stayed favoured. The figures are rev-vdW-DF2's. Its new cases are too few for a pass. Of 6 processes that grew the metal, it grew it in 3, but all of those are just old cases with one more dose. In 6 that grew an oxide or a nitride, it grew no metal, but nothing else either. For 7 precursors, its temperatures of decomposition were a mean 219 K from the published ones (42% of the absolute temperature; +162 K with its sign), or 120 K (23%; +40 K) if their carbon can become graphite, against 85 K for guessing their median. Many of the published ones are only upper bounds, and one is disputed. On the old cases, which are no test of the changes, it grew the metal in 19 of the 24 that did (RPBE in 4, and rev-vdW-DF2 in 2 if every adsorbate crowds every other), and wrongly in 3 of the 11 that didn't. It was off by 78 K (16%; +58 K) in 18 lowest reported temperatures of growth, against 47 K for guessing, and by 267 K (50%; +255 K) in 8 of decomposition, or 126 K (24%; +37 K) with graphite, against 86 K. Temperatures outside 50 to 650 °C count as those ends, and without graphite 9 of the 15 precursors didn't decompose below 650 °C. Most of the processes that grew the metal burn the ligands of Ru, Rh or Ir, and none confirms the model's growth from a chloride, or of a silicide or an aluminide.", "The model also missed our pass mark on published processes for Co, Cu, Ni, Pt, W and four nitrides, with no silicide or aluminide among them. They were listed beforehand, but the model was then changed after runs on closely related cycles, and a few weren't calculated. In rev-vdW-DF2 it grew the metal in 13 of 15 that did (7 if every adsorbate crowds every other, and 4 in RPBE), though two of those were only a Cu precursor's own decomposition. The count stayed at 13 until more of nitrogen's steps were added, which made it 14, but that came after these results had been seen, so the gain is no test. It grew the metal in just 2 of 12 more that had been set aside as poorer tests. It grew a conducting nitride in 2 of 10 that did, and only from 450 °C. Of 28 that gave an oxide, another nitride or nothing, it wrongly grew the conductor in 11 (4 with that crowding), and nothing in 14. With O₂ or O₃ as the only co-reactant, all 12 processes of Co, Cu, Ni and W really gave oxides, but it gave the metal in 7. It was off by a mean 122 K (23% of the absolute temperature; +89 K with its sign) in 11 lowest reported temperatures of growth, most of all on the nitrides, against 79 K for guessing their median. In 11 temperatures of decomposition, many only bounds and none on Cu or Ni, it was off by 264 K (51%; +264 K), or 135 K (26%; +84 K) with graphite, against 66 K. Those figures count as 650 °C the 2 that didn't grow below that, and the 7 that didn't decompose (1 with graphite).", "Against the tabulated enthalpies of 26 whole reactions of 12 precursors (halides, carbonyls and RuO₄), for each molecule of precursor, the mean absolute error was 1.57 eV (47% of the mean size) in rev-vdW-DF2, 1.59 (47%) in r²SCAN+rVV10, 1.94 (57%) in optB88-vdW and 1.76 (52%) in RPBE. Every one was too far uphill in every method, so the methods' spread doesn't show this error. VASP repeated three of them in all but RPBE, and was a further 0.05 to 0.36 eV uphill (2% to 13% of the error). In rev-vdW-DF2, 93 differences between them of over 0.3 eV (5.1 on average) were 15% off, and 95% had the right sign. So rev-vdW-DF2 missed our pass mark (0.5 eV and 15%). For 3 that burn two precursors' ligands, the mean absolute error was 5.53 eV (8.9% of the mean size) in rev-vdW-DF2, 4.46 (7.1%) in r²SCAN+rVV10, 5.67 (9.1%) in optB88-vdW and 4.88 (7.8%) in RPBE. So rev-vdW-DF2 missed our pass mark (the same).", "Against 15 barriers of small molecules on Ru, Rh, Ir and NiAl, derived from measurements (three are those of functionals that match molecular beams, one of them RPBE), the mean absolute error was 0.41 eV (46% of the mean size) in rev-vdW-DF2, 0.50 (55%) in r²SCAN+rVV10, 0.35 (39%) in optB88-vdW and 0.16 (18%) in RPBE. On average rev-vdW-DF2 put the 7 from the gas 0.56 eV (77%) too low, the 5 splittings on the surface 0.29 eV (31%) too low and the 3 recombinations 0.28 eV (22%) too high. In rev-vdW-DF2, 29 differences between them of over 0.2 eV (0.87 on average) were 58% off, and 86% had the right sign. So rev-vdW-DF2 missed our pass mark (0.2 eV and 25%, with differences under 50% off and 85% right in sign). RPBE met it. Trends between faces are barely tested. No measured case had a halogen, a precursor or a large ligand, or was on Mo or a silicide.", "Against 9 binding energies of H, O and small molecules on Ru, Rh and Ir, derived from measurements, the mean absolute error was 0.33 eV (29% of the mean size) in rev-vdW-DF2, 0.49 (43%) in r²SCAN+rVV10, 0.33 (29%) in optB88-vdW and 0.29 (25%) in RPBE. In rev-vdW-DF2, all of them were too strong. RPBE's error is mostly that of NH₃ and two alkanes, which it binds too weakly or not at all. In rev-vdW-DF2, 7 differences between them of over 0.2 eV (0.61 on average) were 25% off, and 100% had the right sign. So rev-vdW-DF2 missed our pass mark (0.2 eV and 25%, with differences under 50% off and 85% right in sign). Trends between faces are barely tested. No measured case had a halogen, a precursor or a large ligand, or was on Mo or a compound."], "this_network": {"fragments": 117, "steps": {"with a saddle": 149, "with no saddle on their lowest proposed path": 1, "with an estimated top": 5, "dropped, since a fragment of theirs falls apart by itself": 2}, "layers": 15}, "how_steps_are_given": "Each functional's list is the reaction energy and the barrier (electronic, in eV), and log10 of the rate constant per second at 200, 300 and 400 °C. All are for the bare face, and count from reactants that lie apart, so crowding changes them. A rate is the constant times each reactant's coverage, and a landing's is for one site at its dose's pressure. The bonds and the prefactor are rev-vdW-DF2's, and the prefactor goes with the electronic barrier at 300 °C. The lists of fastest steps rank only scissions, chosen transfers and desorption, and not additions or most other reverse steps, which may be faster.", "cycle": {"simulation": "rev-vdW-DF2's at 350 °C", "outcome": "self-limited growth, off the film's composition", "its last cycle's balance for each Ru atom, to two figures, without traces but with side reactions, which an endless supply of gas can make huge": "Ru(acac)3(g) + 0.98 AlCl3(g) + 3.3 H2(g) → 0.096 RuAl(s) + 0.9 Ru(s) + 0.95 Al(acac)Cl2(g) + 0.19 CH3CHCH2(g) + C2H4(g) + 0.05 CO2(g) + 4 CO(g) + 3.6 CH4(g) + 1.2 HCl(g)", "route": "One closed route along that cycle's net flows, for one unit of Ru. Others run beside it, so its net reaction needn't be the balance.", "net": {"reaction": "Ru(acac)3(g) + AlCl3(g) + 5/2 H2(g) → Ru(s) + Al(acac)Cl2(g) + 3/2 C2H4(g) + 4 CO(g) + 3 CH4(g) + HCl(g)", "electronic energy, and free energy at 200, 300 and 400 °C with each gas at 1 bar, in eV": {"rev-vdW-DF2": [1.58, -3.29, -4.25, -5.2], "r²SCAN+rVV10": [1.98, -2.89, -3.85, -4.8], "optB88-vdW": [1.54, -3.32, -4.29, -5.23], "RPBE": [-0.33, -5.19, -6.16, -7.1]}, "agreement": "The functionals agree on the sign at 300 °C, where they differ by up to 2.31 eV, or 50% of its mean size.", "by_other_methods": {"about": "Enthalpy at 298 K, partly from measurement. The gases and the solid's free atoms are in each method, in Gaussians, with rev-vdW-DF2's vibrations. The atoms condense by their elements' measured enthalpies of sublimation (CRC Handbook, 2000), and a compound forms from its elements in rev-vdW-DF2. It has no spin–orbit coupling, whose lowering of a heavy atom would put deposition further downhill. No rate or simulation uses it. Against the tabulated enthalpies of 12 reductions of gaseous halides and oxides by H₂, the mean absolute error was 0.46 eV (20% of the mean size) in ωB97M-V, 0.55 (23%) in ωB97M(2) and 0.35 (15%) in CCSD(T). So ωB97M-V missed our pass mark (0.5 eV and 15%). On the 26 reactions by which the slabs' methods were checked, the mean absolute error was 0.72 eV (21% of the mean size) in ωB97M-V, 0.85 (25%) in ωB97M(2) and 0.32 (9.4%) in CCSD(T). On the 3 that burn ligands, the mean absolute error was 1.68 eV (2.7% of the mean size) in ωB97M-V, 1.68 (2.7%) in ωB97M(2) and 0.32 (2.1%) in CCSD(T) (on the 1 that gave a value). No scored case had Rh or Ir.", "enthalpy_at_25_°C_eV": {"ωB97M-V": -0.58, "ωB97M(2)": -0.3}}}, "doses": [{"dose": "Ru(acac)3", "sum": "Ru(acac)3(g) + AlCl* + Cl* → Ru(s) + Al(acac)Cl2(g) + 3/2 CCCC* + 4 CO(g) + 7 H2(g)", "steps": [{"step": "Ru(acac)3(g) → Ru(acac)3*", "rev-vdW-DF2": [-3.98, 0.0, 3.6, 3.6, 3.5], "r²SCAN+rVV10": [-4.4, 0.0, 3.6, 3.6, 3.5], "optB88-vdW": [-4.01, 0.0, 3.6, 3.6, 3.5], "RPBE": [0.01, 0.01, -5.8, -5.8, -5.7]}, {"step": "Ru(acac)3* → Ru(acac)2* + acac*", "rev-vdW-DF2": [-1.2, 0.38, 8.3, 9.0, 9.5], "r²SCAN+rVV10": [-1.26, 0.37, 8.4, 9.1, 9.6], "optB88-vdW": [-0.9, 0.5, 6.9, 7.9, 8.5], "RPBE": [-0.43, 0.23, 9.8, 10.2, 10.6], "bonds_at_the_saddle": "Ru–O 3.01 Å", "log10_prefactor": 12.3}, {"step": "Ru(acac)2* → Ru(CH3C(O)CHC(CH2)O)(acac)* + H*", "rev-vdW-DF2": [-0.44, 0.66, 9.2, 10.3, 11.1], "r²SCAN+rVV10": [-0.42, 0.66, 9.2, 10.3, 11.1], "optB88-vdW": [-0.51, 0.58, 10.1, 11.0, 11.7], "RPBE": [-1.0, 0.08, 13.0, 13.1, 13.1], "bonds_at_the_saddle": "C–H 1.44 Å", "log10_prefactor": 16.1}, {"step": "Ru(CH3C(O)CHC(CH2)O)(acac)* → Ru(acac)* + CH3C(O)CHC(CH2)O*", "rev-vdW-DF2": [0.06, 0.71, 5.4, 6.8, 7.7], "r²SCAN+rVV10": [0.02, 0.62, 6.4, 7.6, 8.4], "optB88-vdW": [0.19, 0.72, 5.3, 6.7, 7.6], "RPBE": [0.53, 0.56, 6.8, 7.8, 8.6], "bonds_at_the_saddle": "Ru–O 2.92 Å", "log10_prefactor": 13.0}, {"step": "Ru(acac)* → Ru(CH3C(O)CHC(CH2)O)* + H*", "rev-vdW-DF2": [-0.5, 0.27, 11.1, 11.3, 11.5], "r²SCAN+rVV10": [-0.69, 0.17, 12.1, 12.1, 12.2], "optB88-vdW": [-0.34, 0.36, 10.1, 10.5, 10.8], "RPBE": [-0.29, 0.46, 9.0, 9.6, 10.0], "bonds_at_the_saddle": "C–H 1.44 Å", "log10_prefactor": 13.6}, {"step": "Ru(CH3C(O)CHC(CH2)O)* → Ru* + CH3C(O)CHC(CH2)O*", "rev-vdW-DF2": [0.28, 0.7, 5.6, 6.9, 7.9], "r²SCAN+rVV10": [0.34, 0.7, 5.5, 6.9, 7.8], "optB88-vdW": [0.21, 0.61, 6.5, 7.7, 8.5], "RPBE": [0.36, 0.79, 4.6, 6.1, 7.2], "bonds_at_the_saddle": "Ru–O 2.33 Å", "log10_prefactor": 13.1}, {"step": "AlCl* + acac* → Al(acac)Cl*", "note": "Its top is the highest of several saddles.", "rev-vdW-DF2": [-0.62, 0.07, 12.4, 12.5, 12.6], "r²SCAN+rVV10": [-0.72, 0.12, 11.9, 12.0, 12.2], "optB88-vdW": [-0.63, 0.06, 12.5, 12.6, 12.7], "RPBE": [-0.35, 0.26, 10.4, 10.8, 11.1], "bonds_at_the_saddle": "Al–O 2.32 Å", "log10_prefactor": 13.1}, {"step": "Al(acac)Cl* + Cl* → Al(acac)Cl2*", "rev-vdW-DF2": [-0.01, 0.19, 10.6, 11.1, 11.4], "r²SCAN+rVV10": [0.14, 0.33, 9.1, 9.9, 10.4], "optB88-vdW": [-0.11, 0.12, 11.3, 11.7, 11.9], "RPBE": [-0.15, 0.09, 11.6, 11.9, 12.1], "bonds_at_the_saddle": "Al–Cl 2.66 Å", "log10_prefactor": 12.7}, {"step": "Al(acac)Cl2* → Al(acac)Cl2(g)", "rev-vdW-DF2": [2.42, 2.42, -5.8, -1.4, 1.7], "r²SCAN+rVV10": [2.61, 2.61, -7.9, -3.1, 0.2], "optB88-vdW": [2.32, 2.32, -4.8, -0.5, 2.4], "RPBE": [0.04, 0.04, 13.0, 13.1, 13.1], "log10_prefactor": 19.9}, {"step": "CH3C(O)CHC(CH2)O* → CH2C(O)CHC(CH2)O* + H*", "times": "2", "rev-vdW-DF2": [-0.16, 0.41, 9.8, 10.3, 10.7], "r²SCAN+rVV10": [-0.25, 0.29, 11.1, 11.4, 11.6], "optB88-vdW": [-0.07, 0.53, 8.6, 9.3, 9.8], "RPBE": [0.04, 0.47, 9.2, 9.8, 10.2], "bonds_at_the_saddle": "C–H 1.42 Å", "log10_prefactor": 13.9}, {"step": "CH2C(O)CHC(CH2)O* → CH2C(O)CHC(CH)O* + H*", "times": "2", "rev-vdW-DF2": [-0.18, 0.29, 11.3, 11.6, 11.8], "r²SCAN+rVV10": [-0.35, 0.21, 12.2, 12.4, 12.5], "optB88-vdW": [-0.13, 0.35, 10.6, 11.1, 11.4], "RPBE": [-0.26, 0.22, 12.1, 12.3, 12.4], "bonds_at_the_saddle": "C–H 1.61 Å", "log10_prefactor": 14.2}, {"step": "CH2C(O)CHC(CH)O* → CH2CCHC(CH)O* + O*", "times": "2", "rev-vdW-DF2": [-0.4, 0.85, 4.6, 6.1, 7.1], "r²SCAN+rVV10": [-0.44, 0.8, 5.2, 6.5, 7.5], "optB88-vdW": [-0.42, 0.88, 4.3, 5.8, 6.9], "RPBE": [-0.23, 0.94, 3.6, 5.2, 6.4], "bonds_at_the_saddle": "C–O 1.91 Å", "log10_prefactor": 13.5}, {"step": "CH2CCHC(CH)O* → CH2CCHCO* + CH*", "times": "2", "rev-vdW-DF2": [-0.32, 0.49, 8.3, 9.2, 9.8], "r²SCAN+rVV10": [-0.53, 0.4, 9.3, 10.0, 10.5], "optB88-vdW": [-0.2, 0.56, 7.6, 8.6, 9.3], "RPBE": [-0.36, 0.5, 8.3, 9.1, 9.8], "bonds_at_the_saddle": "C–C 1.99 Å", "log10_prefactor": 13.5}, {"step": "CH2CCHCO* → CHCCHCO* + H*", "times": "2", "rev-vdW-DF2": [-0.62, 0.08, 13.0, 13.0, 13.1], "r²SCAN+rVV10": [-0.71, 0.07, 13.0, 13.1, 13.1], "optB88-vdW": [-0.58, 0.12, 12.5, 12.6, 12.7], "RPBE": [-0.58, 0.1, 12.7, 12.8, 12.9], "bonds_at_the_saddle": "C–H 1.47 Å", "log10_prefactor": 13.7}, {"step": "CHCCHCO* → CHCCH* + CO*", "times": "2", "rev-vdW-DF2": [-0.19, 0.71, 6.3, 7.6, 8.5], "r²SCAN+rVV10": [-0.2, 0.75, 5.9, 7.3, 8.2], "optB88-vdW": [-0.2, 0.71, 6.3, 7.6, 8.5], "RPBE": [-0.5, 0.47, 8.9, 9.7, 10.3], "bonds_at_the_saddle": "C–C 1.81 Å", "log10_prefactor": 13.9}, {"step": "CHCCH* → CHCC* + H*", "times": "2", "rev-vdW-DF2": [-0.28, 0.6, 8.1, 9.0, 9.7], "r²SCAN+rVV10": [-0.42, 0.56, 8.5, 9.4, 10.0], "optB88-vdW": [-0.26, 0.63, 7.8, 8.8, 9.5], "RPBE": [-0.22, 0.66, 7.4, 8.5, 9.3], "bonds_at_the_saddle": "C–H 1.53 Å", "log10_prefactor": 14.3}, {"step": "CHCC* → CCC* + H*", "times": "2", "rev-vdW-DF2": [0.17, 0.91, 4.9, 6.4, 7.4], "r²SCAN+rVV10": [0.06, 0.89, 5.1, 6.6, 7.6], "optB88-vdW": [0.23, 0.98, 4.1, 5.7, 6.9], "RPBE": [0.24, 0.98, 4.1, 5.8, 6.9], "bonds_at_the_saddle": "C–H 1.55 Å", "log10_prefactor": 14.4}, {"step": "CCC* → C2* + C*", "times": "1/2", "rev-vdW-DF2": [-0.3, 1.0, 2.8, 4.6, 5.9], "r²SCAN+rVV10": [-0.37, 1.02, 2.6, 4.4, 5.7], "optB88-vdW": [-0.32, 1.0, 2.7, 4.6, 5.9], "RPBE": [-0.2, 1.02, 2.6, 4.4, 5.7], "bonds_at_the_saddle": "C–C 1.98 Å", "log10_prefactor": 13.4}, {"step": "C2* → 2 C*", "times": "1/2", "rev-vdW-DF2": [-0.73, 1.11, 1.5, 3.5, 4.9], "r²SCAN+rVV10": [-0.88, 1.13, 1.3, 3.4, 4.8], "optB88-vdW": [-0.63, 1.2, 0.5, 2.7, 4.2], "RPBE": [-0.8, 1.32, -0.7, 1.7, 3.4], "bonds_at_the_saddle": "C–C 1.94 Å", "log10_prefactor": 13.3}, {"step": "CH* → C* + H*", "times": "2", "rev-vdW-DF2": [-0.02, 0.95, 4.3, 5.9, 7.0], "r²SCAN+rVV10": [-0.11, 0.96, 4.2, 5.8, 6.9], "optB88-vdW": [0.02, 1.0, 3.8, 5.5, 6.6], "RPBE": [0.03, 1.01, 3.7, 5.4, 6.6], "bonds_at_the_saddle": "C–H 1.61 Å", "log10_prefactor": 14.3}, {"step": "CCC* + C* → CCCC*", "times": "3/2", "rev-vdW-DF2": [0.07, 1.35, -1.5, 1.0, 2.8], "r²SCAN+rVV10": [0.18, 1.47, -2.8, 0.0, 1.9], "optB88-vdW": [0.06, 1.36, -1.6, 0.9, 2.7], "RPBE": [0.12, 1.35, -1.5, 1.0, 2.8], "bonds_at_the_saddle": "C–C 1.96 Å", "log10_prefactor": 12.9}, {"step": "C* + O* → CO*", "times": "2", "rev-vdW-DF2": [0.01, 1.74, -5.5, -2.3, 0.0], "r²SCAN+rVV10": [0.24, 1.99, -8.2, -4.5, -1.9], "optB88-vdW": [-0.01, 1.74, -5.5, -2.3, 0.0], "RPBE": [-0.45, 1.68, -4.8, -1.7, 0.5], "bonds_at_the_saddle": "C–O 1.71 Å", "log10_prefactor": 13.0}, {"step": "CO* → CO(g)", "times": "4", "rev-vdW-DF2": [2.26, 2.26, -7.7, -3.7, -0.9], "r²SCAN+rVV10": [2.42, 2.42, -9.4, -5.1, -2.1], "optB88-vdW": [2.2, 2.2, -7.1, -3.2, -0.5], "RPBE": [1.9, 1.9, -3.9, -0.5, 1.8], "log10_prefactor": 16.2}, {"step": "2 H* → H2*, with no saddle by assumption", "times": "7", "note": "Many starts of H2* fell apart as they relaxed on the learned potential PET-MAD, so the simulation lets it split and rejoin with no saddle, beside any path that has one. DFT didn't test that.", "reaction_energy_eV": {"rev-vdW-DF2": 0.52, "r²SCAN+rVV10": 0.66, "optB88-vdW": 0.5, "RPBE": 0.49}}, {"step": "H2* → H2(g)", "times": "7", "rev-vdW-DF2": [0.78, 0.78, 6.4, 7.8, 8.7], "r²SCAN+rVV10": [0.94, 0.94, 4.7, 6.4, 7.5], "optB88-vdW": [0.69, 0.69, 7.4, 8.6, 9.4], "RPBE": [0.56, 0.56, 8.7, 9.7, 10.4], "log10_prefactor": 14.7}, {"step": "Ru* → Ru(s)", "reaction_energy_eV": {"rev-vdW-DF2": -1.53, "r²SCAN+rVV10": -1.58, "optB88-vdW": -1.46, "RPBE": -1.42}}]}, {"dose": "AlCl3", "sum": "AlCl3(g) → AlCl* + 2 Cl*", "steps": [{"step": "AlCl3(g) → AlCl3*", "rev-vdW-DF2": [-2.3, 0.0, 4.0, 4.7, 4.8], "r²SCAN+rVV10": [-2.6, 0.0, 3.1, 4.2, 4.7], "optB88-vdW": [-2.28, 0.0, 3.8, 4.7, 4.8], "RPBE": [-1.22, 0.0, 4.8, 4.8, 4.8]}, {"step": "AlCl3* → AlCl2* + Cl*, with no saddle by assumption", "note": "Many starts of AlCl3* fell apart as they relaxed on the learned potential PET-MAD, so the simulation lets it split and rejoin with no saddle, beside any path that has one. DFT didn't test that.", "reaction_energy_eV": {"rev-vdW-DF2": 0.0, "r²SCAN+rVV10": 0.04, "optB88-vdW": 0.06, "RPBE": 0.02}}, {"step": "AlCl2* → AlCl* + Cl*", "rev-vdW-DF2": [-0.18, 0.11, 11.2, 11.4, 11.6], "r²SCAN+rVV10": [-0.18, 0.12, 11.1, 11.3, 11.5], "optB88-vdW": [-0.12, 0.14, 11.0, 11.2, 11.4], "RPBE": [-0.07, 0.17, 10.6, 10.9, 11.1], "bonds_at_the_saddle": "Al–Cl 2.61 Å", "log10_prefactor": 12.4}]}, {"dose": "H2", "sum": "3/2 CCCC* + 19/2 H2(g) + Cl* → 3/2 C2H4(g) + 3 CH4(g) + HCl(g)", "steps": [{"step": "CCCC* → CCC* + C*", "times": "3/2", "rev-vdW-DF2": [-0.07, 1.28, 0.2, 2.5, 4.1], "r²SCAN+rVV10": [-0.18, 1.29, 0.1, 2.4, 4.1], "optB88-vdW": [-0.06, 1.31, -0.1, 2.2, 3.9], "RPBE": [-0.12, 1.23, 0.7, 2.9, 4.5], "bonds_at_the_saddle": "C–C 1.96 Å", "log10_prefactor": 13.7}, {"step": "CCC* → C2* + C*", "times": "3/2", "values": "as above"}, {"step": "H2(g) → H2*", "times": "19/2", "rev-vdW-DF2": [-0.78, 0.0, 5.8, 5.7, 5.7], "r²SCAN+rVV10": [-0.94, 0.0, 5.8, 5.7, 5.7], "optB88-vdW": [-0.69, 0.0, 5.8, 5.7, 5.7], "RPBE": [-0.56, 0.0, 5.8, 5.7, 5.7]}, {"step": "H2* → 2 H*, with no saddle by assumption", "times": "19/2", "note": "Many starts of H2* fell apart as they relaxed on the learned potential PET-MAD, so the simulation lets it split and rejoin with no saddle, beside any path that has one. DFT didn't test that.", "reaction_energy_eV": {"rev-vdW-DF2": -0.52, "r²SCAN+rVV10": -0.66, "optB88-vdW": -0.5, "RPBE": -0.49}}, {"step": "C2* + H* → CHC*", "times": "3/2", "rev-vdW-DF2": [-0.3, 0.9, 4.0, 5.7, 6.9], "r²SCAN+rVV10": [-0.21, 0.99, 3.1, 4.9, 6.2], "optB88-vdW": [-0.31, 0.93, 3.7, 5.5, 6.7], "RPBE": [-0.38, 0.82, 4.9, 6.4, 7.5], "bonds_at_the_saddle": "C–H 1.50 Å", "log10_prefactor": 13.6}, {"step": "CHC* + H* → CH2C*", "times": "3/2", "rev-vdW-DF2": [0.1, 0.86, 5.0, 6.6, 7.7], "r²SCAN+rVV10": [0.23, 0.99, 3.6, 5.5, 6.8], "optB88-vdW": [0.06, 0.86, 5.0, 6.6, 7.8], "RPBE": [-0.09, 0.69, 6.8, 8.1, 9.0], "bonds_at_the_saddle": "C–H 1.54 Å", "log10_prefactor": 14.2}, {"step": "CH2C* + H* → CH2CH*", "times": "3/2", "rev-vdW-DF2": [0.37, 0.75, 5.0, 6.4, 7.4], "r²SCAN+rVV10": [0.51, 0.86, 3.8, 5.5, 6.6], "optB88-vdW": [0.31, 0.75, 5.0, 6.4, 7.4], "RPBE": [0.34, 0.74, 5.1, 6.5, 7.5], "bonds_at_the_saddle": "C–H 1.38 Å", "log10_prefactor": 13.0}, {"step": "CH2CH* + H* → C2H4*", "times": "3/2", "rev-vdW-DF2": [0.19, 0.45, 8.2, 9.1, 9.7], "r²SCAN+rVV10": [0.29, 0.55, 7.1, 8.2, 8.9], "optB88-vdW": [0.14, 0.45, 8.2, 9.1, 9.7], "RPBE": [0.13, 0.44, 8.3, 9.2, 9.8], "bonds_at_the_saddle": "C–H 1.58 Å", "log10_prefactor": 13.0}, {"step": "C2H4* → C2H4(g)", "times": "3/2", "rev-vdW-DF2": [1.37, 1.37, 2.3, 4.8, 6.5], "r²SCAN+rVV10": [1.56, 1.56, 0.3, 3.1, 5.1], "optB88-vdW": [1.26, 1.26, 3.5, 5.8, 7.3], "RPBE": [0.63, 0.63, 10.2, 11.3, 12.0], "log10_prefactor": 16.8}, {"step": "Cl* + H* → HCl*", "rev-vdW-DF2": [1.66, 1.68, -3.8, -0.6, 1.6], "r²SCAN+rVV10": [1.85, 1.87, -5.9, -2.4, 0.1], "optB88-vdW": [1.62, 1.63, -3.4, -0.2, 2.0], "RPBE": [1.47, 1.49, -1.8, 1.0, 3.0], "bonds_at_the_saddle": "Cl–H 1.32 Å", "log10_prefactor": 14.1}, {"step": "HCl* → HCl(g)", "rev-vdW-DF2": [0.41, 0.41, 10.4, 11.0, 11.4], "r²SCAN+rVV10": [0.5, 0.5, 9.5, 10.2, 10.8], "optB88-vdW": [0.42, 0.42, 10.4, 11.0, 11.4], "RPBE": [-0.01, 0.0, 13.0, 13.1, 13.1], "log10_prefactor": 14.6}, {"step": "C* + H* → CH*", "times": "3", "rev-vdW-DF2": [0.02, 0.97, 2.9, 4.8, 6.0], "r²SCAN+rVV10": [0.11, 1.08, 1.9, 3.9, 5.3], "optB88-vdW": [-0.02, 0.98, 2.9, 4.7, 6.0], "RPBE": [-0.03, 0.98, 2.9, 4.7, 6.0], "bonds_at_the_saddle": "C–H 1.61 Å", "log10_prefactor": 13.3}, {"step": "CH* + H* → CH2*", "times": "3", "rev-vdW-DF2": [0.67, 0.87, 3.7, 5.4, 6.5], "r²SCAN+rVV10": [0.82, 0.99, 2.4, 4.3, 5.6], "optB88-vdW": [0.6, 0.87, 3.8, 5.4, 6.6], "RPBE": [0.61, 0.85, 3.9, 5.6, 6.7], "bonds_at_the_saddle": "C–H 1.40 Å", "log10_prefactor": 13.1}, {"step": "CH2* + H* → CH3*", "times": "3", "rev-vdW-DF2": [0.27, 0.57, 6.8, 8.0, 8.7], "r²SCAN+rVV10": [0.37, 0.68, 5.6, 7.0, 7.9], "optB88-vdW": [0.24, 0.57, 6.8, 8.0, 8.7], "RPBE": [0.24, 0.55, 7.0, 8.1, 8.9], "bonds_at_the_saddle": "C–H 1.59 Å", "log10_prefactor": 13.0}, {"step": "CH3* + H* → CH4*", "times": "3", "rev-vdW-DF2": [0.2, 0.79, 5.4, 7.0, 8.2], "r²SCAN+rVV10": [0.37, 0.97, 3.5, 5.5, 6.8], "optB88-vdW": [0.04, 0.73, 6.1, 7.6, 8.7], "RPBE": [-0.13, 0.62, 7.3, 8.6, 9.5], "bonds_at_the_saddle": "C–H 1.55 Å", "log10_prefactor": 14.0}, {"step": "CH4* → CH4(g)", "times": "3", "rev-vdW-DF2": [0.2, 0.2, 11.3, 11.5, 11.6], "r²SCAN+rVV10": [0.25, 0.25, 10.7, 11.0, 11.2], "optB88-vdW": [0.22, 0.22, 11.0, 11.3, 11.4], "RPBE": [-0.13, 0.0, 13.0, 13.1, 13.1], "log10_prefactor": 13.2}]}]}, "competing_reactions": {"fastest_steps_of_each_reactant_and_ligand": {"Ru(acac)3*": [{"step": "Ru(acac)3* → Ru(CH3C(O)CHC(CH2)O)(acac)2* + H*", "rev-vdW-DF2": [-0.62, 0.32, 10.2, 10.5, 10.8], "r²SCAN+rVV10": [-0.81, 0.26, 10.8, 11.0, 11.2], "optB88-vdW": [-0.34, 0.45, 8.8, 9.4, 9.8], "RPBE": [0.42, 0.62, 6.9, 7.9, 8.5], "bonds_at_the_saddle": "C–H 1.46 Å", "log10_prefactor": 13.3}, {"step": "Ru(acac)3* → Ru(acac)2* + acac*", "values": "as above"}, {"step": "Ru(acac)3* + H* → Ru(acac)2* + Hacac*", "note": "Its top isn't a converged saddle, but is held where a learned potential's was.", "rev-vdW-DF2": [-0.41, 1.5, -1.4, 1.3, 3.1], "r²SCAN+rVV10": [-0.29, 1.6, -2.5, 0.4, 2.4], "optB88-vdW": [-0.1, 1.59, -2.3, 0.5, 2.5], "RPBE": [0.32, 1.9, -5.7, -2.3, 0.1], "log10_prefactor": 14.4}, {"step": "Ru(acac)3* → Ru(acac)3(g)", "rev-vdW-DF2": [3.98, 3.98, -20.1, -12.7, -7.5], "r²SCAN+rVV10": [4.4, 4.4, -24.6, -16.4, -10.6], "optB88-vdW": [4.01, 4.01, -20.4, -12.9, -7.7], "RPBE": [-0.01, 0.0, 13.0, 13.1, 13.1], "log10_prefactor": 22.3}], "AlCl3*": [{"step": "AlCl3* → AlCl2* + Cl*, with no saddle by assumption", "values": "as above"}, {"step": "AlCl3* → AlCl2* + Cl*", "rev-vdW-DF2": [0.0, 0.11, 11.6, 11.8, 11.9], "r²SCAN+rVV10": [0.04, 0.11, 11.6, 11.8, 12.0], "optB88-vdW": [0.06, 0.12, 11.4, 11.7, 11.8], "RPBE": [0.02, 0.17, 10.9, 11.2, 11.5], "bonds_at_the_saddle": "Al–Cl 2.43 Å", "log10_prefactor": 12.8}, {"step": "AlCl3* → AlCl3(g)", "rev-vdW-DF2": [2.3, 2.3, -7.3, -3.2, -0.4], "r²SCAN+rVV10": [2.6, 2.6, -10.5, -5.9, -2.7], "optB88-vdW": [2.28, 2.28, -7.1, -3.1, -0.3], "RPBE": [1.22, 1.22, 4.2, 6.3, 7.7], "log10_prefactor": 17.0}], "H2*": [{"step": "H2* → 2 H*", "rev-vdW-DF2": [-0.52, 0.02, 13.0, 13.1, 13.1], "r²SCAN+rVV10": [-0.66, 0.01, 13.0, 13.1, 13.1], "optB88-vdW": [-0.5, 0.03, 13.0, 13.1, 13.1], "RPBE": [-0.49, 0.02, 13.0, 13.1, 13.1], "bonds_at_the_saddle": "H–H 1.18 Å", "log10_prefactor": 13.2}, {"step": "H2* → H2(g)", "values": "as above"}], "acac*": [{"step": "acac* → CH3C(O)CHC(CH2)O* + H*", "rev-vdW-DF2": [-0.18, 0.48, 8.9, 9.6, 10.1], "r²SCAN+rVV10": [-0.32, 0.3, 10.8, 11.2, 11.4], "optB88-vdW": [-0.11, 0.57, 7.9, 8.8, 9.4], "RPBE": [-0.02, 0.64, 7.1, 8.1, 8.8], "bonds_at_the_saddle": "C–H 1.52 Å", "log10_prefactor": 13.8}, {"step": "acac* → CH3CCHC(CH3)O* + O*", "rev-vdW-DF2": [-0.51, 0.51, 8.3, 9.1, 9.8], "r²SCAN+rVV10": [-0.71, 0.58, 7.5, 8.5, 9.2], "optB88-vdW": [-0.53, 0.45, 8.9, 9.6, 10.2], "RPBE": [-0.45, 0.55, 7.8, 8.8, 9.5], "bonds_at_the_saddle": "C–O 1.94 Å", "log10_prefactor": 13.6}, {"step": "acac* → CH3C(CH)O* + CH3CO*", "rev-vdW-DF2": [-0.35, 0.74, 6.1, 7.4, 8.3], "r²SCAN+rVV10": [-0.51, 0.77, 5.7, 7.1, 8.1], "optB88-vdW": [-0.3, 0.77, 5.8, 7.1, 8.1], "RPBE": [-0.47, 0.64, 7.1, 8.3, 9.1], "bonds_at_the_saddle": "C–C 1.81 Å", "log10_prefactor": 13.9}]}, "the_precursor_alone": {"about": "One dose and purge of the precursor on the clean face at 400 °C, in rev-vdW-DF2's simulation.", "gases_given_off_less_taken_up_per_nm2": {"H2(g)": 19, "CO(g)": 11, "Ru(acac)3(g)": -2.1, "CO2(g)": 0.12}, "left_on_each_nm2": {"CCCC*": 4.0, "Al(acac)*": 0.98, "Al*": 0.15, "CCC*": 0.11, "C*": 0.084}, "one_of_its_routes": "RuAl(s) + Ru(acac)3(g) → 2 Ru(s) + Al(acac)* + 3/2 CCCC* + 4 CO(g) + 7 H2(g)", "steps": [{"step": "Ru(acac)3(g) → Ru(acac)3*", "values": "as above"}, {"step": "Ru(acac)3* → Ru(acac)2* + acac*", "values": "as above"}, {"step": "Ru(acac)2* → Ru(CH3C(O)CHC(CH2)O)(acac)* + H*", "values": "as above"}, {"step": "Ru(CH3C(O)CHC(CH2)O)(acac)* → Ru(acac)* + CH3C(O)CHC(CH2)O*", "values": "as above"}, {"step": "Ru(acac)* → Ru(CH3C(O)CHC(CH2)O)* + H*", "values": "as above"}, {"step": "Ru(CH3C(O)CHC(CH2)O)* → Ru* + CH3C(O)CHC(CH2)O*", "values": "as above"}, {"step": "CH3C(O)CHC(CH2)O* → CH2C(O)CHC(CH2)O* + H*", "times": "2", "values": "as above"}, {"step": "CH2C(O)CHC(CH2)O* → CH2C(O)CHC(CH)O* + H*", "times": "2", "values": "as above"}, {"step": "CH2C(O)CHC(CH)O* → CH2CCHC(CH)O* + O*", "times": "2", "values": "as above"}, {"step": "CH2CCHC(CH)O* → CH2CCHCO* + CH*", "times": "2", "values": "as above"}, {"step": "CH2CCHCO* → CHCCHCO* + H*", "times": "2", "values": "as above"}, {"step": "CHCCHCO* → CHCCH* + CO*", "times": "2", "values": "as above"}, {"step": "CHCCH* → CHCC* + H*", "times": "2", "values": "as above"}, {"step": "CHCC* → CCC* + H*", "times": "2", "values": "as above"}, {"step": "CCC* → C2* + C*", "times": "1/2", "values": "as above"}, {"step": "C2* → 2 C*", "times": "1/2", "values": "as above"}, {"step": "CH* → C* + H*", "times": "2", "values": "as above"}, {"step": "CCC* + C* → CCCC*", "times": "3/2", "values": "as above"}, {"step": "C* + O* → CO*", "times": "2", "values": "as above"}, {"step": "CO* → CO(g)", "times": "4", "values": "as above"}, {"step": "2 H* → H2*, with no saddle by assumption", "times": "7", "values": "as above"}, {"step": "H2* → H2(g)", "times": "7", "values": "as above"}, {"step": "Ru* → Ru(s)", "values": "as above"}, {"step": "RuAl(s) → Ru(s) + Al*", "reaction_energy_eV": {"rev-vdW-DF2": 0.38, "r²SCAN+rVV10": 0.54, "optB88-vdW": 0.37, "RPBE": 0.63}}, {"step": "Al* + acac* → Al(acac)*", "note": "Its top is the highest of several saddles.", "rev-vdW-DF2": [-0.43, 0.76, 5.5, 6.9, 7.9], "r²SCAN+rVV10": [-0.45, 0.84, 4.6, 6.2, 7.2], "optB88-vdW": [-0.59, 0.73, 5.8, 7.1, 8.1], "RPBE": [-1.57, 0.79, 5.2, 6.7, 7.7], "bonds_at_the_saddle": "Al–O 2.69 Å", "log10_prefactor": 13.6}]}, "by_thermodynamics": {"about": "Each reactant's most favourable overall reaction by itself or with the film, whatever its rate, among the calculated solids and this network's gases, by rev-vdW-DF2's free energy at 300 °C.", "Ru(acac)3": {"reaction": "4 RuAl(s) + Ru(acac)3(g) → 2 Al2O3(s) + 5 Ru(s) + 39/4 C(s) + 21/4 CH4(g)", "electronic energy, and free energy at 200, 300 and 400 °C with each gas at 1 bar, in eV": {"rev-vdW-DF2": [-19.97, -21.89, -22.2, -22.49], "r²SCAN+rVV10": [-20.81, -22.72, -23.04, -23.33], "optB88-vdW": [-20.87, -22.78, -23.1, -23.39], "RPBE": [-15.9, -17.81, -18.13, -18.42]}, "agreement": "The functionals agree on the sign at 300 °C, where they differ by up to 4.97 eV, or 23% of its mean size."}, "AlCl3": {"reaction": "AlCl3(g) → 1/2 [AlCl3]2(g)", "electronic energy, and free energy at 200, 300 and 400 °C with each gas at 1 bar, in eV": {"rev-vdW-DF2": [-0.63, -0.22, -0.14, -0.06], "r²SCAN+rVV10": [-0.72, -0.3, -0.23, -0.15], "optB88-vdW": [-0.65, -0.24, -0.16, -0.08], "RPBE": [-0.46, -0.05, 0.03, 0.11]}, "agreement": "The functionals disagree on the sign at 300 °C, where they differ by up to 0.26 eV, or 186% of its mean size."}, "H2": "none"}, "decomposition_in_the_gas": {"method": "Single points in Gaussian bases in our DFT code, on PBE0-D3(BJ) structures, for the single steps that a search with the learned potential OrbMol-v2 found likeliest. Saddles have transition-state theory's rates, and bonds that break without one a ceiling, from rejoining at every collision. The rates are for 10 Pa of the vapour in 100 Pa of N2, and are forward ones alone, so less is lost where the products rejoin. Surfaces, chains and routes of several steps aren't counted, and can be far faster. Against 5 measured rates of silanes' and aluminium alkyls' eliminations at high pressure, the rates were off by a mean factor of 18.1 in ωB97M-V, 19.8 in PBE0-D3(BJ) and 86.0 in r²SCAN-D4. As free-energy barriers, in ωB97M-V, 8 differences between them of over 0.2 eV (0.68 on average) were 29% off, and 100% had the right sign. So ωB97M-V missed our pass mark (tenfold, with differences under 50% off and 85% right in sign). No transition metal's rate was checked, nor the slowing at low pressure. These rates aren't in the simulation.", "Ru(acac)3": {"fastest_at_400_°C": "Ru(acac)3 → Ru(CH3C(O)CHCO)(acac)2 + CH3", "log10 of a ceiling on the calculated channels' forward rate per second at 200, 300 and 400 °C": {"ωB97M-V": [-11.2, -6.0, -2.2], "PBE0-D3(BJ)": [-10.8, -5.5, -1.7], "r²SCAN-D4": [-7.6, -3.1, 0.1], "ωB97M(2)": [-9.3, -4.5, -1.1]}}, "AlCl3": {"fastest_at_400_°C": "AlCl3 → AlCl2 + Cl", "log10 of a ceiling on the calculated channels' forward rate per second at 200, 300 and 400 °C": {"ωB97M-V": [-40.4, -30.4, -24.0], "PBE0-D3(BJ)": [-38.6, -28.8, -22.6], "r²SCAN-D4": [-38.8, -29.1, -22.9], "ωB97M(2)": [-39.3, -29.6, -23.4], "CCSD(T)": [-39.3, -29.6, -23.4]}, "notes_on_the_results": {"doubts": ["The splitting of Al2Cl6 isn't counted as decomposition. In ωB97M-V, 0.134% of the formula units in 10 Pa are single AlCl3 at 100 °C, and 99.8% at 400 °C. The total lacks their reactions with each other, and the oligomers' own channels."]}}, "H2": {"fastest_at_400_°C": "H2 → 2 H", "log10 of a ceiling on the calculated channels' forward rate per second at 200, 300 and 400 °C": {"ωB97M-V": [-39.8, -31.6, -25.8], "PBE0-D3(BJ)": [-38.0, -30.1, -24.5], "r²SCAN-D4": [-39.4, -31.3, -25.6], "ωB97M(2)": [-39.8, -31.6, -25.8], "CCSD(T)": [-40.2, -31.9, -26.1]}}}}, "simulated_growth": {"about": "Simulated every 25 °C. Growth is the metal's atoms a nm² in the last cycle, and counts from 0.15. It's unlimited, as in chemical vapour deposition, if it's over 30 or if a dose of the precursor by itself still deposits over a quarter as much after 200 to 1,900 s of it, on the shared steps, which lack any traps or routes that this cycle's add. That deposit may then still be changing, by tenfold or more. What one reactant deposits otherwise is named at about that share, and etching is a net loss of the metal. Such rates assume an endless supply of gas. Self-limited growth needn't be saturated, since the cycle may clear the residues that stop a reactant by itself. A window is where growth is self-limited, the metal's share of the deposit is within 9 at.% of the film's, the precursor doesn't go on depositing with its residues, and no foreign solid is named. One is named only if it's favoured at the end of every dose (in unlimited growth, of the precursor's), among the elements and the incomplete set of compounds, nearly all binary, that were calculated. The face also has to hold over one atom a nm² of each of its foreign elements, even if only in whole ligands, so a solid may be favoured within a window too. Of several, the one that gains most for each of its atoms is named, though another may be more stable. Where the cycles swing, and no solid passes that test in all of them, one that passes it in over half of them is named. Wherever growth passed those tests as self-limited, up to five cycles were also run with the precursor's dose 100 times as long, and likewise with that of any co-reactant with Al or Zn. The precursor's part of a deposit is its metal, and that co-reactant's is all the rest. Unless that part was then under 4.5 atoms a nm², or under 7.5 times the usual growth, whole runs followed with the dose 10 and 100 times as long, and one that swings gives its mean. A rise from one length to the next is steep if each usual dose's length adds over 0.15 atoms a nm², and over a quarter of the usual growth. Growth doesn't count as self-limited where that part passes 45 atoms a nm² (80 for the precursor on a metal, with a co-reactant of Si or B, or with one of Al or Zn where the precursor alone deposits under 0.15) with or after a steep rise, even if it then levels off. Where the hundredfold dose gave under 45, but over 13.5 and over 22.5 times the usual growth, a dose 1,000 times as long was run too, which counts only if its own rise is steep. All those runs start from the clean face, which a longer dose can poison sooner, so a rise can be missed. The amounts are given up to 400 °C, and not for the further runs. All four functionals put every checked deposition from a halide, a carbonyl or RuO4 too far uphill, by about half of its enthalpy's mean size, so a lack of growth, or etching, may be false even where they agree.", "doubt": "As the precursor lands, a ligand already lets go of much of its hold on the metal, so its binding includes that, and its first barriers aren't those of the whole molecule. Whether a search finds such a form is partly chance, and can make similar precursors' binding differ by over 2 eV. The precursor's carbon has no sink in the model's main runs, so any that stays shuts the face, and limits the growth by assumption. A lack of deposition by the precursor alone, or a window's upper end, is therefore no sign that it's stable. In the other limit, if its carbon can also become graphite with no barrier, which may be too easy, the precursor alone first goes on depositing at 500 °C in rev-vdW-DF2. Only bare C atoms and chains become graphite, so any other fragments can jam the face, and delay that by over 100 K. At 300 °C in r²SCAN+rVV10; 275 °C in optB88-vdW the cycles don't settle, but swing, and their mean is given. Such swings need the model's uniform layer, and may not be real.", "rev-vdW-DF2": {"outcomes": {"50 to 250 °C": "no growth of RuAl, with solid Al2O3 favoured", "275 °C": "self-limited growth, off the film's composition, with solid Al2O3 favoured", "300 to 425 °C": "self-limited growth, off the film's composition", "450 °C": "self-limited growth", "475 to 650 °C": "self-limited growth, off the film's composition"}, "°C": [100, 150, 200, 250, 300, 350, 400], "Ru in a cycle": [0, 0, 0.0085, 0.093, 1.5, 1.8, 2.4], "Al in a cycle": [0, 0, 0, -0.014, 0.025, 0.17, 0.45], "Ru from the precursor alone, with no sink for its carbon": [0, 0, 0, 0, 0.0058, 0, 0], "Ru from the precursor alone, if its residues can form solids, and its carbon graphite, with no barrier": [0, 0, 0.013, 0, 0, 0, 0], "still_changing_in_the_last_cycle": "250 °C", "where_the_layer_swings_from_cycle_to_cycle_so_that_the_last_ones'_mean_is_given": "275 °C", "C left in broken ligands by its first dose": [8.7, 9.1, 12, 12, 12, 11, 17], "at_250_°C_where_the_cycles_give_no_growth": {"left_on_each_nm2": {"AlCl*": 5.9, "CCCC*": 2.8, "O*": 1.8, "Cl*": 1.5}, "most_limiting_step": "None was found within a few cycles, but making CH3CHCH2* → CH3CHCH2(g) ten times faster both ways helps later. Over the last 20 of 200 more cycles the mean growth is 0.17 with that haste, and 0.093 without. No other step was followed so long."}}, "r²SCAN+rVV10": {"outcomes": {"50 to 200 °C": "no growth of RuAl, with solid Al2O3 favoured", "225 to 250 °C": "no growth of RuAl", "275 °C": "no growth of RuAl, with solid Al2O3 favoured; a dose converts or removes nearly all of the main solid within reach, so the amounts may depend on that assumed depth", "300 to 350 °C": "self-limited growth, off the film's composition, with solid Al2O3 favoured", "375 to 475 °C": "self-limited growth, off the film's composition", "500 to 575 °C": "self-limited growth", "600 to 650 °C": "self-limited growth, off the film's composition"}, "°C": [100, 150, 200, 250, 300, 350, 400], "Ru in a cycle": [0, 0, 0, 0.0067, 0.39, 1.2, 1.5], "Al in a cycle": [0, 0, 0, 0, 0.077, 0.2, 0.39], "Ru from the precursor alone, with no sink for its carbon": [0, 0.013, 0, 0, 0, 0, 0], "Ru from the precursor alone, if its residues can form solids, and its carbon graphite, with no barrier": [0, 0, 0, 0.0085, 0, 0, 0], "still_changing_in_the_last_cycle": "275 °C", "where_the_layer_swings_from_cycle_to_cycle_so_that_the_last_ones'_mean_is_given": "300 °C", "C left in broken ligands by its first dose": [10, 10, 12, 12, 12, 12, 10], "at_275_°C_where_the_cycles_give_no_growth": {"left_on_each_nm2": {"Cl*": 5.3, "CCCC*": 3.0, "AlCl*": 1.5, "O*": 1.1}, "most_limiting_step": "CH3CHCH2* → CH3CHCH2(g), in the dose and purge of H2. Its barrier on the bare face is 1.55 eV. Made ten times faster both ways, it raises the growth a few cycles later from 0.047 to 0.085, the most of 29 tried that pile up no residue. Over the last 20 of 200 more cycles the mean growth is 0.087 with that haste, and 0.047 without."}}, "optB88-vdW": {"outcomes": {"50 to 250 °C": "no growth of RuAl, with solid Al2O3 favoured", "275 to 300 °C": "self-limited growth, off the film's composition, with solid Al2O3 favoured", "325 to 400 °C": "self-limited growth, off the film's composition", "425 °C": "self-limited growth, off the film's composition, with solid C favoured", "450 °C": "self-limited growth, off the film's composition, with solid C favoured; a dose converts or removes nearly all of the main solid within reach, so the amounts may depend on that assumed depth", "475 to 650 °C": "self-limited growth, off the film's composition, with solid C favoured"}, "°C": [100, 150, 200, 250, 300, 350, 400], "Ru in a cycle": [0, 0, 0, 0.13, 1.4, 1.6, 2.3], "Al in a cycle": [0, 0, 0, 0, 0, 0.076, 0.24], "Ru from the precursor alone, with no sink for its carbon": [0, 0.029, 0, 0, 0, 0, 0], "Ru from the precursor alone, if its residues can form solids, and its carbon graphite, with no barrier": [0, 0, 0.009, 0, 0.0073, 0, 0], "still_changing_in_the_last_cycle": "250 °C", "where_the_layer_swings_from_cycle_to_cycle_so_that_the_last_ones'_mean_is_given": "275 °C", "C left in broken ligands by its first dose": [7.9, 8.3, 12, 12, 12, 10, 16], "at_250_°C_where_the_cycles_give_no_growth": {"left_on_each_nm2": {"AlCl*": 6.5, "O*": 3.5, "CCCC*": 2.0, "Cl*": 1.0}, "most_limiting_step": "None was confirmed. Making C* + O* → CO* ten times faster both ways raises the growth a few cycles later from 0.13 to 0.24, the most of 28 tried that pile up no residue, but that gain fades. Over the last 20 of 200 more cycles the mean growth is 0.17 with that haste, and 0.13 without. No other step was followed so long."}}, "RPBE": {"outcomes": {"50 to 650 °C": "no growth of RuAl"}, "°C": [100, 150, 200, 250, 300, 350, 400], "Ru in a cycle": [0, 0, 0, 0, 0, 0, 0], "Al in a cycle": [0, 0, 0, 0, 0, 0, -0.036], "Ru from the precursor alone, with no sink for its carbon": [0, 0, 0, 0, 0, 0, 0], "Ru from the precursor alone, if its residues can form solids, and its carbon graphite, with no barrier": [0, 0, 0, 0, 0, 0, 0], "still_changing_in_the_last_cycle": "425 °C", "where_the_film_loses_almost_only_Al,_which_can't_last": "400 °C", "C left in broken ligands by its first dose": [0, 0, 0, 0, 0, 0, 0], "at_400_°C_where_the_cycles_give_no_growth": {"left_on_each_nm2": {}}}, "rev-vdW-DF2, if every adsorbate crowds every other": {"50 to 225 °C": "no growth of RuAl, with solid Al2O3 favoured", "250 °C": "self-limited growth, off the film's composition", "275 to 300 °C": "self-limited growth, off the film's composition, with solid C favoured", "325 to 400 °C": "self-limited growth, off the film's composition", "425 to 450 °C": "self-limited growth, off the film's composition, with solid C favoured", "475 to 650 °C": "self-limited growth, off the film's composition"}, "rev-vdW-DF2, if a metal atom can join or leave the film with one halogen, as at a kink": {"50 to 250 °C": "no growth of RuAl, with solid Al2O3 favoured", "275 °C": "self-limited growth, off the film's composition, with solid Al2O3 favoured", "300 to 425 °C": "self-limited growth, off the film's composition", "450 °C": "self-limited growth", "475 to 650 °C": "self-limited growth, off the film's composition"}}, "one_simulated_cycle": {"about": "Cycle 45 of rev-vdW-DF2's simulation at 350 °C, on each nm². Only the largest amounts are given.", "doses": [{"dose": "Ru(acac)3", "gases_given_off_less_taken_up": {"H2(g)": 13, "CO(g)": 7.0, "Ru(acac)3(g)": -1.8, "Al(acac)Cl2(g)": 1.6, "CO2(g)": 0.088}, "left_after_its_purge": {"CCCC*": 2.6, "C*": 1.4, "AlCl*": 0.96, "Cl*": 0.54, "Al*": 0.088, "CCC*": 0.079}, "change_in_solids": {"Ru(s)": 1.2, "RuAl(s)": 0.59}}, {"dose": "AlCl3", "gases_given_off_less_taken_up": {"AlCl3(g)": -1.7, "[AlCl3]2(g)": -0.061, "Al(acac)Cl2(g)": 0.046, "CO(g)": 0.019}, "left_after_its_purge": {"AlCl*": 4.4, "CCCC*": 2.6, "Cl*": 2.5, "C*": 1.4, "CCC*": 0.075, "Al*": 0.063}, "change_in_solids": {"Ru(s)": 1.6, "RuAl(s)": -1.6}}, {"dose": "H2", "gases_given_off_less_taken_up": {"H2(g)": -18, "CH4(g)": 6.4, "HCl(g)": 2.2, "C2H4(g)": 1.8, "CH3CHCH2(g)": 0.34}, "left_after_its_purge": {"AlCl*": 3.2, "Cl*": 1.6, "C*": 1.2, "Al*": 0.086}, "change_in_solids": {"Ru(s)": -1.2, "RuAl(s)": 1.2}}]}, "simulated_window_up_to_400_°C": {"rev-vdW-DF2": "none", "r²SCAN+rVV10": "none", "optB88-vdW": "none", "RPBE": "none", "agreement": "No functional has one.", "rev-vdW-DF2, if every adsorbate crowds every other": "none", "rev-vdW-DF2, if a metal atom can join or leave the film with one halogen, as at a kink": "none", "self-limited growth, without the window's other conditions": {"rev-vdW-DF2": "275 to 400 °C", "r²SCAN+rVV10": "300 to 400 °C", "optB88-vdW": "275 to 400 °C", "RPBE": "none"}}}